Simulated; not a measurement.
{"material": "amorphous SiO₂/largely crystalline HfO₂ with an oxide layer of 50% Li and 50% Ta", "family": "dipole layers between amorphous silica and largely crystalline hafnia", "design": {"dopant": "Li", "codopant": "Ta", "share": 50}, "added_cations_1e14_per_cm2": {"Li": 3.63, "Ta": 3.63}, "method": "Learned potentials made this structure. NEP89 quenched the two films, and PET-MAD relaxed them, and then, with every mass set to 25 u, melted the middle of the stack at 5000 K, held it at 3200 K for 4.5 ps, cooled it to 1400 K in 9 ps and then to 100 K, and relaxed it. r²SCAN at 500 eV (PAW, Γ point, dipole correction) then relaxed it for up to 12 steps, towards 0.12 eV/Å. Atoms tagged 0 stayed where the potentials put them, and those tagged 2 moved as one body. The undoped stacks' and crystalline oxides' values were calculated beforehand in the DFT code, with the same PAW files. A threshold shift is the vacuum step of a blank, which is the same stack with a layer of HfO₂, less this stack's.", "check_against_measurements": "This method missed its check: for six elements, differences between mean shifts were 0.32 V off, where 0.25 was allowed and predicting no change gives 0.44. That supports a large change's direction, and not its size. The other quantities are unchecked. No measured shift was compared for Li.", "limits": "There is no silicon channel, gate metal or fixed charge, and the layer was put at the interface by hand. The potentials have no explicit long-range electrostatics. PET-MAD's energies favour large dipoles more than r²SCAN's do, so it probably exaggerates differences between layers. The slab's free faces can set its gap. The melt's height is fixed by an assumed volume for each oxide, which the added thickness mostly repeats.", "note": "This is one small glass. Its step scatters from glass to glass by 0.6 to 1.2 V, depending on the layer, so only the mean of many is a prediction. A state's shares are as the DFT code divides it among the atoms, and another division would give other shares.", "zero_of_the_shifts": "The blank only adds HfO₂ to HfO₂, which should shift nothing, yet its vacuum step lies 0.26 ± 0.05 V from that of the stack with no layer, for an unknown cause. So the zero of these shifts is unsure by about that much, and those from the blank were mostly more negative than the measured ones.", "threshold_shift_of_all_cells_V": {"mean": -0.584, "standard_error": 0.069, "cells": 128, "mean_from_the_stack_with_no_layer": -0.319}, "r2SCAN": {"vacuum_step_hafnia_less_silica_eV": -1.404, "slab_gap_eV": 3.915, "highest_filled_state_shares": {"Si": 0.04, "O": 0.93, "Hf": 0.0, "Ta": 0.0, "Li": 0.02}, "lowest_empty_state_shares": {"Si": 0.01, "O": 0.34, "Hf": 0.07, "Ta": 0.57, "Li": 0.01}, "threshold_shift_V": -0.14, "largest_force_left_eV_per_angstrom": 0.312, "dopants": {"Li": {"effective_coordination_number": 2.63, "oxygen_bond_angstrom": 1.94, "share_of_its_oxygens_on_Si": 0.67, "share_of_its_oxygens_on_Hf": 0.44}, "Ta": {"effective_coordination_number": 4.88, "oxygen_bond_angstrom": 1.936, "share_of_its_oxygens_on_Si": 0.26, "share_of_its_oxygens_on_Hf": 0.63}}, "Si_O_Si_bridges": 43, "oxygens_on_one_Si": 10, "O_O_bonds": 0}, "structure_from_the_learned_potentials": {"cell_angstrom": [10.5, 10.5, 28.0], "elements": "Si O Si Si Si O O O O Si O O Si O O O O O Si O O Si O O Si Si O Si O Si O O O O Si O O Si O Si O O O Si Si O Si Si Si O Si O O O Si O O O O O O O O Si O O O O O Si O O Hf O Hf O O O O O O Hf O O O Hf Hf O Hf O O Hf Hf Hf O O Hf O Hf O O Hf Hf Hf O Hf O O O Hf O O Hf Hf Hf O O O O O O Hf O O Hf O O O O O O O O O O Hf O O Hf Hf O O O O O Ta Li Li Ta O O O Li O Ta O O Li O O O O O Ta", "tags": "00001001110001000001110011011001110110111000011011000011100110111100100022121212221221212222211121112112212222112212212112211122222111111211111111111111111111111111", "positions_angstrom": [[8.664, 9.329, 6.003], [10.185, 8.838, 5.942], [7.684, 6.596, 5.856], [7.259, 2.282, 8.282], [8.993, 8.712, 10.81], [2.057, 10.131, 5.924], [5.978, 1.662, 7.488], [2.984, 5.83, 11.788], [4.667, 7.79, 11.706], [2.835, 2.394, 8.851], [9.453, 3.037, 5.01], [3.985, 9.291, 7.4], [4.941, 5.082, 6.03], [10.398, 0.423, 9.002], [10.035, 4.465, 7.258], [1.264, 8.725, 7.988], [8.048, 9.364, 7.523], [1.68, 3.224, 8.056], [7.469, 8.053, 8.323], [3.68, 10.442, 12.016], [3.584, 7.387, 9.417], [9.086, 1.229, 14.53], [6.226, 5.941, 5.513], [8.746, 0.332, 5.393], [5.261, 4.445, 9.003], [4.0, 6.561, 10.822], [8.416, 2.32, 7.167], [9.329, 1.099, 10.026], [4.161, 3.264, 9.083], [5.539, 1.998, 5.943], [4.389, 0.881, 5.672], [0.699, 10.168, 17.196], [10.287, 8.398, 9.925], [7.808, 1.355, 9.491], [3.386, 0.126, 6.714], [2.484, 1.898, 10.35], [0.392, 4.822, 9.698], [2.026, 5.938, 5.877], [8.995, 10.36, 11.089], [4.822, 9.381, 11.481], [6.736, 3.705, 8.905], [6.88, 1.986, 5.02], [7.811, 8.13, 5.255], [4.512, 8.522, 8.701], [0.859, 4.606, 8.172], [9.766, 2.548, 10.628], [2.367, 0.62, 11.336], [1.22, 8.806, 6.366], [10.214, 4.11, 10.99], [5.135, 5.459, 10.259], [9.922, 4.499, 5.63], [8.8, 5.603, 5.234], [1.813, 5.718, 7.478], [5.887, 7.891, 8.182], [8.93, 6.308, 12.691], [0.852, 3.972, 12.152], [7.903, 0.713, 13.564], [4.932, 5.23, 7.633], [3.539, 5.602, 5.411], [1.815, 9.895, 10.414], [1.432, 1.186, 12.534], [0.9, 5.006, 5.113], [4.902, 9.628, 9.868], [0.742, 9.513, 9.281], [7.744, 8.239, 9.896], [9.051, 7.856, 12.131], [4.967, 3.49, 5.719], [1.839, 7.519, 5.624], [1.726, 4.511, 14.857], [8.409, 1.913, 5.596], [7.998, 6.759, 7.471], [3.024, 1.074, 7.957], [6.246, 5.036, 21.465], [7.358, 3.286, 21.174], [4.686, 10.355, 18.845], [10.079, 10.284, 20.977], [5.033, 5.544, 14.504], [7.688, 1.537, 22.988], [9.069, 4.61, 18.332], [4.879, 1.534, 22.94], [10.078, 3.279, 20.972], [3.582, 10.284, 22.563], [3.337, 6.491, 16.809], [2.109, 10.283, 21.171], [7.359, 10.289, 21.175], [6.428, 10.027, 14.361], [0.994, 1.534, 21.454], [6.003, 8.499, 19.308], [0.996, 8.534, 21.456], [2.437, 8.535, 22.986], [2.437, 1.536, 22.98], [8.834, 3.284, 22.561], [0.996, 5.032, 21.455], [7.333, 5.166, 17.678], [6.456, 3.269, 17.519], [5.895, 6.836, 17.13], [6.247, 8.538, 21.463], [3.832, 3.54, 16.617], [10.295, 6.632, 18.741], [7.414, 8.596, 15.519], [4.83, 10.287, 20.98], [4.512, 6.684, 18.705], [3.58, 8.342, 16.034], [8.833, 10.286, 22.563], [7.69, 5.035, 22.99], [3.765, 1.916, 15.435], [10.131, 1.535, 22.933], [4.88, 5.035, 22.939], [2.108, 6.784, 21.172], [6.243, 1.537, 21.464], [6.114, 9.815, 12.361], [5.466, 1.108, 14.914], [3.582, 6.783, 22.564], [3.58, 3.284, 22.563], [10.216, 10.411, 18.909], [10.076, 6.783, 20.973], [4.88, 8.534, 22.936], [8.412, 7.058, 18.16], [2.437, 5.034, 22.985], [6.006, 10.317, 17.291], [3.729, 1.514, 18.365], [8.836, 6.784, 22.564], [7.69, 8.54, 22.99], [3.485, 4.928, 18.735], [4.665, 3.262, 18.652], [0.684, 6.121, 16.998], [4.829, 6.784, 20.98], [10.132, 5.032, 22.93], [4.829, 3.284, 20.981], [2.109, 3.286, 21.168], [10.132, 8.529, 22.932], [1.208, 3.441, 17.36], [0.49, 8.486, 19.284], [3.74, 8.653, 18.114], [3.309, 2.834, 13.694], [7.175, 8.543, 17.565], [0.826, 5.058, 19.45], [7.358, 6.788, 21.18], [7.406, 1.399, 17.682], [10.471, 3.246, 18.882], [6.089, 1.462, 19.358], [9.958, 2.509, 14.038], [10.137, 10.47, 14.591], [9.032, 1.793, 18.719], [9.047, 5.118, 11.515], [1.349, 2.833, 13.616], [1.377, 5.892, 12.942], [7.356, 0.592, 11.812], [2.183, 4.864, 16.651], [7.378, 6.39, 13.239], [5.085, 8.327, 14.725], [8.376, 1.458, 15.959], [3.918, 4.753, 13.172], [10.094, 6.091, 13.724], [6.396, 6.626, 14.828], [1.674, 1.652, 15.231], [7.709, 5.562, 15.763], [9.844, 5.77, 15.474], [5.996, 5.201, 19.26], [8.435, 9.959, 18.141], [0.926, 1.474, 19.399], [1.829, 8.467, 15.098], [3.265, 10.401, 15.931], [1.267, 10.236, 15.502]]}, "structure_after_r2SCAN": {"cell_angstrom": [10.5, 10.5, 28.0], "elements": "Si O Si Si Si O O O O Si O O Si O O O O O Si O O Si O O Si Si O Si O Si O O O O Si O O Si O Si O O O Si Si O Si Si Si O Si O O O Si O O O O O O O O Si O O O O O Si O O Hf O Hf O O O O O O Hf O O O Hf Hf O Hf O O Hf Hf Hf O O Hf O Hf O O Hf Hf Hf O Hf O O O Hf O O Hf Hf Hf O O O O O O Hf O O Hf O O O O O O O O O O Hf O O Hf Hf O O O O O Ta Li Li Ta O O O Li O Ta O O Li O O O O O Ta", "tags": "00001001110001000001110011011001110110111000011011000011100110111100100022121212221221212222211121112112212222112212212112211122222111111211111111111111111111111111", "positions_angstrom": [[8.664, 9.329, 6.003], [10.185, 8.838, 5.942], [7.684, 6.596, 5.856], [7.259, 2.282, 8.282], [8.997, 8.663, 10.807], [2.057, 10.131, 5.924], [5.978, 1.662, 7.488], [2.916, 5.705, 11.673], [4.526, 7.724, 11.725], [2.837, 2.393, 8.85], [9.453, 3.037, 5.01], [3.985, 9.291, 7.4], [4.941, 5.082, 6.03], [10.376, 0.379, 8.986], [10.035, 4.465, 7.258], [1.264, 8.725, 7.988], [8.048, 9.364, 7.523], [1.68, 3.224, 8.056], [7.469, 8.053, 8.323], [3.628, 10.387, 12.034], [3.579, 7.363, 9.377], [9.01, 0.958, 14.286], [6.226, 5.941, 5.513], [8.746, 0.332, 5.393], [5.265, 4.44, 8.996], [3.944, 6.508, 10.777], [8.416, 2.32, 7.167], [9.3, 1.047, 10.007], [4.168, 3.255, 9.077], [5.539, 1.998, 5.943], [4.389, 0.881, 5.672], [0.401, 9.626, 16.813], [10.299, 8.354, 9.933], [7.776, 1.311, 9.473], [3.386, 0.126, 6.714], [2.508, 1.873, 10.347], [0.432, 4.788, 9.71], [2.026, 5.938, 5.877], [8.971, 10.304, 11.053], [4.761, 9.304, 11.524], [6.743, 3.703, 8.902], [6.88, 1.986, 5.02], [7.811, 8.13, 5.255], [4.512, 8.522, 8.701], [0.859, 4.606, 8.172], [9.746, 2.505, 10.554], [2.352, 0.566, 11.29], [1.22, 8.806, 6.366], [10.22, 4.036, 10.962], [5.136, 5.451, 10.249], [9.922, 4.499, 5.63], [8.8, 5.603, 5.234], [1.813, 5.718, 7.478], [5.887, 7.891, 8.182], [8.924, 6.223, 12.604], [0.796, 3.823, 12.166], [7.798, 0.692, 13.284], [4.932, 5.23, 7.633], [3.539, 5.602, 5.411], [1.852, 9.849, 10.348], [1.305, 1.059, 12.417], [0.9, 5.006, 5.113], [4.894, 9.582, 9.911], [0.726, 9.482, 9.275], [7.748, 8.204, 9.892], [9.043, 7.794, 12.117], [4.967, 3.49, 5.719], [1.839, 7.519, 5.624], [1.635, 4.309, 14.794], [8.409, 1.913, 5.596], [7.998, 6.759, 7.471], [3.024, 1.074, 7.957], [6.207, 4.677, 21.239], [7.318, 2.927, 20.948], [4.661, 9.994, 18.59], [10.04, 9.925, 20.751], [4.95, 5.478, 14.338], [7.649, 1.178, 22.762], [9.122, 4.278, 18.058], [4.84, 1.174, 22.714], [10.039, 2.92, 20.747], [3.542, 9.924, 22.338], [3.363, 6.213, 16.646], [2.07, 9.924, 20.946], [7.32, 9.929, 20.949], [6.495, 9.958, 14.393], [0.955, 1.174, 21.228], [5.936, 8.166, 19.096], [0.957, 8.174, 21.23], [2.398, 8.175, 22.76], [2.398, 1.177, 22.754], [8.794, 2.924, 22.336], [0.957, 4.673, 21.229], [7.372, 4.846, 17.44], [6.521, 2.93, 17.303], [5.924, 6.524, 16.954], [6.208, 8.178, 21.237], [3.893, 3.386, 16.441], [10.282, 6.3, 18.557], [7.47, 8.283, 15.383], [4.791, 9.927, 20.755], [4.518, 6.404, 18.496], [3.524, 8.031, 15.767], [8.794, 9.927, 22.338], [7.651, 4.676, 22.765], [3.608, 1.552, 15.57], [10.092, 1.175, 22.707], [4.841, 4.676, 22.713], [2.069, 6.424, 20.947], [6.204, 1.178, 21.238], [6.06, 9.682, 12.398], [5.286, 0.882, 14.87], [3.543, 6.424, 22.339], [3.54, 2.924, 22.338], [10.217, 10.043, 18.648], [10.037, 6.423, 20.747], [4.841, 8.174, 22.71], [8.403, 6.713, 17.996], [2.398, 4.674, 22.759], [5.991, 9.936, 17.058], [3.859, 1.21, 17.813], [8.797, 6.425, 22.338], [7.651, 8.181, 22.764], [3.479, 4.645, 18.583], [4.708, 3.028, 18.391], [0.706, 5.87, 16.846], [4.79, 6.425, 20.754], [10.092, 4.673, 22.704], [4.79, 2.925, 20.755], [2.07, 2.926, 20.942], [10.093, 8.17, 22.706], [1.33, 3.09, 17.206], [0.509, 8.15, 19.08], [3.7, 8.336, 17.906], [3.186, 2.585, 13.747], [7.197, 8.21, 17.39], [0.827, 4.722, 19.235], [7.319, 6.428, 20.954], [7.356, 1.04, 17.498], [10.514, 2.908, 18.643], [6.043, 1.112, 19.134], [9.874, 2.304, 14.143], [10.053, 10.193, 14.219], [9.133, 1.478, 18.211], [9.039, 5.05, 11.427], [1.294, 2.628, 13.605], [1.365, 5.808, 12.868], [7.175, 0.464, 11.607], [2.21, 4.62, 16.551], [7.35, 6.24, 13.074], [5.14, 8.194, 14.663], [8.087, 0.706, 15.643], [3.882, 4.562, 13.056], [10.083, 5.989, 13.635], [6.4, 6.449, 14.676], [1.562, 1.269, 15.117], [7.682, 5.261, 15.544], [9.938, 5.456, 15.316], [5.985, 4.825, 19.017], [8.308, 9.639, 18.215], [0.926, 1.089, 19.166], [1.834, 8.127, 14.702], [3.079, 10.007, 15.844], [1.142, 9.837, 15.18]]}, "run_times": ["melt and quench of 2 cells with the learned potential PET-MAD, 64 runs (164 atoms): 1,994 to 6,087 s each on 4 vCPUs (AMD EPYC, Intel Xeon).", "r²SCAN relaxation, 128 runs (164 atoms): 133 to 857 s each on 16 vCPUs (AMD EPYC, Intel Xeon).", "HSE06 single point, 4 runs (164 atoms): 592 to 781 s each on 16 vCPUs (AMD EPYC, Intel Xeon)."]}